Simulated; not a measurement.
{"formula": "SrCuAtO6", "space_group": "P312", "property": "Bader charges", "method": {"name": "r²SCAN+U (U = 3 eV on Cu), with Bader's analysis of the density", "program": "our DFT code", "known_error": "In our tests on over 100 crystals, our DFT code's and VASP's mean charges of an element differed by 0.01 e in the median, and by about 0.3 e at most, in perchlorates, where our DFT code's match a calculation with all the electrons."}, "notes": ["A Bader charge is not an oxidation state: in a salt it's usually smaller, and in an alloy it also counts how the atoms share the space.", "Our own script averages the atoms' charges, and gives any maximum of the density on a bond between two like atoms of a non-metal or metalloid to those atoms.", "The values leave out spin–orbit coupling.", "The remaining notes are on the crystal's structure and ground state.", "Nearly all the compounds of At from which the hull is built are copies of like elements' compounds, so a missing competing phase is likelier than usual.", "Spin–orbit coupling, left out unless a result names it, is strong in At. In our r²SCAN tests it raised four astatides' formation energies by 0.2 eV per At atom, lowered KAtF₄'s by as much, and narrowed the astatides' gaps by up to 0.9 eV.", "In our tests on ten oxides and oxychlorides of divalent Cu, the gap in r²SCAN with a U missed measured ones by 0.4 eV on average, and was from 1.0 too narrow to 0.4 too wide.", "r²SCAN+U can choose the wrong magnetic order, or give one to a crystal that really has none."], "values": {"mean_charges_e": {"Sr": 1.72, "Cu": 1.46, "At": 3.3, "O": -1.08}, "mean_basin_volumes_Å3": {"Sr": 17.8, "Cu": 7.7, "At": 11.4, "O": 15.4}}, "structure": {"cell": {"a": 5.238, "c": 5.443}, "sites": [["Sr", "1a", 0, 0, 0], ["Cu", "1d", "1/3", "2/3", 0.5], ["At", "1f", "2/3", "1/3", 0.5], ["O", "6l", 0.001, 0.3762, 0.7064]], "relaxed_in": "r²SCAN+U (U = 3 eV on Cu)", "starting_structure": "a guess, made by putting other elements into another crystal's structure, with its cell estimated from like compounds, by learned potentials and a fit to DFT's volumes"}, "ground_state": {"method": "r²SCAN+U", "program": "our DFT code", "energy_above_hull_meV_per_atom": 88, "magnetic_order": "antiferromagnetic"}, "run_times": {"this_property": ["Our DFT code, r²SCAN+U single point with Bader charges (18 atoms, 192 k-points, spin-polarised): 57 s on 16 vCPUs (Intel Xeon)."]}}